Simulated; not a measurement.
{"formula": "Sn2VCl6", "space_group": "P2_1/c", "property": "a calculation that gave no result", "of": {"calculation": "magnetocrystalline anisotropy", "settings": {"functional": "r2SCAN", "self-consistent": false}}, "method": {"name": "magnetocrystalline anisotropy, for the crystal as relaxed in r²SCAN+U+rVV10 (U = 1 eV on V)", "program": "dft"}, "notes": ["The remaining notes are on the crystal's structure and ground state.", "In our tests on five chlorides and bromides, the gap in r²SCAN with a U was up to 1.5 eV too narrow.", "r²SCAN+U+rVV10 can choose the wrong magnetic order, or give one to a crystal that really has none."], "caution": "The crystal's structure or ground state is in some doubt; see the notes after the results.", "structure": {"cell": {"a": 6.566, "b": 7.733, "c": 11.263, "beta": 124.68}, "sites": [["Sn", "4e", 0.3217, 0.1486, 0.789], ["V", "2a", 0, 0, 0], ["Cl", "4e", 0.171, 0.0308, 0.2597], ["Cl", "4e", 0.2335, 0.7237, 0.0577], ["Cl", "4e", 0.3556, 0.1673, 0.0368]], "relaxed_in": "r²SCAN+U+rVV10 (U = 1 eV on V)", "starting_structure": "a calculated one from the Alexandria database"}, "ground_state": {"method": "r²SCAN+U+rVV10", "program": "dft", "energy_above_hull_meV_per_atom": 1, "magnetic_order": "antiferromagnetic", "kind_of_order_is_decided_in_this_method": false}, "notes_on_the_results": {"notes": ["The anisotropy is not settled, since second variation comes out unstable, and self-consistent runs alone aren't made for an order of so low a symmetry. The finest k-mesh has 24 points, with a smearing of 0.05 eV. An unstable response may be the method's fault, or the calculated collinear order may be no minimum.", "The remaining notes are on the crystal's structure and ground state.", "The magnetic order is undecided, since the lowest states are too close to rank with confidence.", "The gap depends on the order: in r²SCAN+U+rVV10 and on the same k-points, another state, with a net moment of 3.0 μB per formula unit, has a gap that is 0.07 eV narrower."]}, "run_times": {"this_calculation": ["r²SCAN single point with force-theorem magnetic anisotropy, stopped by an error, 3 runs (18 atoms, 24 k-points, spin-polarised): 58 to 88 s each on 16 vCPUs (Intel Xeon), summing to 3.5 min.", "r²SCAN single point (18 atoms, 24 k-points, spin-polarised): 25 s on 16 vCPUs (Intel Xeon).", "pymatgen, Ewald sums of magnetic dipoles: 1 s on 4 vCPUs (AMD EPYC).", "Together these used 62 vCPU-minutes."]}}